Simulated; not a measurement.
{"material": "Nb₂AlC on Ge(001)", "family": "metallic compounds on silicon and germanium", "design": {"semiconductor": "Ge", "face": "(001)", "contact": "Nb2AlC"}, "name": "Nb₂AlC on Ge(001)", "semiconductor": "Ge", "semiconductor_face": "(001)", "contact": "Nb2AlC", "contact_structure": "MAX phase", "contact_space_group": "P6_3/mmc", "spin": "none, so any magnetic order is left out", "terminating_element": null, "segregated_element": null, "method": "Periodic cells of alternating semiconductor and contact, each with two interfaces and its own orientation of the contact, which takes the strain. The learned potential PET-MAD chose each cell's endings and arrangement. Our DFT code then relaxed all but the semiconductor's middle in r²SCAN (PAW, 480 eV). A barrier joins r²SCAN's Fermi level to the bulk's HSE06 band edges through the electrostatic potential in that middle, with spin–orbit coupling in the valence edge. It and the interface energy are means of the cell's two interfaces. The interface energy is against the bulk semiconductor and the strained contact, whose strain energy is the learned potential's, at the chemical potentials given, which are in the middle of any range that is left free, and against the pure element for any added atoms. That with no reservoir has each cell at the potentials that favour it least, of those that the two crystals allow. A relaxation has settled once its forces are under 0.12 eV/Å and the next step promises under 0.03 eV, or once they are under 0.35 eV/Å and two steps have gained under 0.03 eV.", "check_against_measurements": {"summary": "This method failed its comparison with measurements on such contacts. Against published barriers of 12 compound contacts on Si and Ge, half of them sputtered nitrides and most with one reading, it was 0.30 eV off (root mean square). The difference between two contacts was 0.36 eV off, which is worse than the 0.26 eV of predicting none, and had the right sign in only 7 of 18 pairs that differ by 0.2 eV or more. Three of the nitrides, including the worst miss, had an amorphous layer at the interface, which the calculation lacks, but it fails without them too. SiGe and interface energies are unchecked. So these values are this method's, and aren't known to be a real contact's.", "properties": {}}, "known_limit": "In the comparison with measurements, six of the seven contacts on Ge whose electron barriers were calculated under 0.35 eV measure 0.49 to 0.60 eV. So a low calculated electron barrier on Ge, or a high one for holes, is probably not a real contact's.", "notes": ["every interface is clean and at 0 K; the search lets the outer 3 to 4 Å of each crystal mix, which for a reactive metal can take up most or all of the contact, as that may be only 11 Å thick", "the search is short and can miss the lowest arrangement, and the barriers have no image lowering or band bending", "the k-mesh is shifted to leave out the zone's centre, so states at a band's very edge aren't sampled; a negative barrier means that the Fermi level lies in the band, and its size is rough", "VASP supplied the band edges' small steps from the k-mesh to the true extrema, and the spin–orbit shift"], "electron_barrier_eV": 0.5, "hole_barrier_eV": 0.15, "hse06_band_gap_eV": 0.65, "interface_energy_J_per_m2": 0.76, "interface_energy_with_no_reservoir_J_per_m2": 1.73, "values_are": "means over the cells", "cells_without_a_result": 0, "barrier_standard_error_eV": 0.1, "barrier_standard_error_is": "from the 0.14 eV by which such a contact's cells usually scatter", "chemical_potentials_against_the_elements_eV": {"Ge": 0.0, "Nb": -0.42, "Al": -0.83, "C": -0.83}, "cells": [{"contact_face": "(0001)", "contact_strains_percent": [5.5, 1.6], "area_angstrom2": 80.5, "formula": "C27Al18Ge87Nb55", "electron_barrier_eV": 0.5, "hole_barrier_eV": 0.16, "interface_energy_J_per_m2": 0.59, "rough_electron_barriers_at_the_semiconductors_upper_and_lower_faces_from_the_field_in_its_middle_eV": [0.43, 0.56], "k_mesh": [6, 2, 1], "largest_force_eV_per_angstrom": 0.029, "relaxation_settled": true, "thickest_mixed_layer_angstrom": 0.5, "contact_atoms": 100, "contact_atoms_over_3.6_angstrom_from_the_semiconductors": 74, "structure_from_the_learned_potential": {"lattice_angstrom": [[4.013, 4.013, 0.0], [-12.04, 8.027, 0.0], [1.015, 0.634, 42.718]], "species": ["Nb", "Nb", "Nb", "Nb", "Nb", "Nb", "Nb", "Nb", "Nb", "C", "C", "C", "C", "C", "C", "C", "C", "C", "Nb", "Nb", "Nb", "Nb", "Nb", "Nb", "Nb", "Nb", "Nb", "Ge", "Ge", "Ge", "Ge", "Ge", "Ge", "Ge", "Ge", "Ge", "Ge", "Ge", "Ge", "Ge", "Ge", "Ge", "Ge", "Ge", "Ge", "Ge", "Ge", "Ge", "Ge", "Ge", "Ge", "Ge", "Ge", "Ge", "Ge", "Ge", "Ge", "Ge", "Ge", "Ge", "Ge", "Ge", "Ge", "Ge", "Ge", "Ge", "Ge", "Ge", "Ge", "Ge", "Ge", "Ge", "Ge", "Ge", "Ge", "Ge", "Ge", "Ge", "Ge", "Ge", "Ge", "Ge", "Ge", "Ge", "Ge", "Ge", "Ge", "Ge", "Ge", "Ge", "Ge", "Ge", "Ge", "Ge", "Ge", "Ge", "Ge", "Ge", "Ge", "Ge", "Ge", "Ge", "Ge", "Ge", "Ge", "Ge", "Ge", "Nb", "Ge", "Ge", "Ge", "Ge", "Ge", "Ge", "Ge", "Nb", "Nb", "Nb", "Nb", "Nb", "Nb", "Nb", "Nb", "Nb", "C", "C", "C", "C", "C", "C", "C", "C", "C", "Nb", "Nb", "Nb", "Nb", "Nb", "Nb", "Nb", "Nb", "Nb", "Al", "Al", "Al", "Al", "Al", "Al", "Al", "Al", "Al", "Nb", "Nb", "Nb", "Nb", "Nb", "Nb", "Nb", "Nb", "Nb", "C", "C", "C", "C", "C", "C", "C", "C", "C", "Nb", "Nb", "Nb", "Nb", "Nb", "Nb", "Nb", "Nb", "Nb", "Al", "Al", "Al", "Al", "Al", "Al", "Al", "Al", "Al"], "cartesian_positions_angstrom": [[-1.162, 1.702, -16.95], [1.976, 2.579, -16.936], [-0.295, 4.866, -16.924], [-10.972, 7.48, -16.908], [-7.839, 8.378, -16.876], [-3.444, 3.941, -16.87], [-4.714, 9.26, -16.851], [-2.512, 7.055, -16.822], [-5.639, 6.148, -16.804], [0.192, 3.052, -15.807], [3.315, 3.925, -15.772], [-2.971, 2.116, -15.738], [-6.548, 9.71, -15.7], [-9.661, 8.85, -15.718], [-2.062, 5.291, -15.66], [-4.284, 7.496, -15.629], [-7.407, 6.595, -15.623], [-5.2, 4.342, -15.59], [-1.613, 3.471, -14.66], [-9.22, 7.054, -14.578], [1.532, 4.328, -14.592], [0.572, 1.281, -14.571], [-8.322, 10.154, -14.494], [-6.059, 7.987, -14.455], [-3.85, 5.702, -14.433], [-0.653, 6.602, -14.404], [-6.979, 4.789, -14.379], [3.363, 4.017, -12.588], [-7.935, 8.115, -12.561], [-0.171, 4.006, -12.51], [-3.023, 4.048, -12.494], [-2.603, 6.864, -12.432], [-4.692, 9.678, -12.319], [-6.008, 6.258, -12.3], [-0.165, 6.155, -11.277], [-0.028, 1.941, -11.206], [-8.177, 10.076, -11.208], [-5.959, 9.971, -10.119], [-2.556, 6.154, -9.992], [-5.22, 6.042, -9.945], [-2.086, 1.99, -9.866], [1.928, 1.932, -9.772], [-5.938, 8.007, -8.623], [-6.024, 4.106, -8.588], [-2.058, 4.074, -8.558], [-9.975, 7.894, -8.526], [1.964, 3.998, -8.447], [-7.95, 7.991, -7.144], [-3.998, 8.117, -7.119], [-4.047, 4.004, -7.115], [-8.004, 11.989, -7.102], [-0.06, 4.037, -7.083], [-0.004, 1.994, -5.694], [-8.017, 6.045, -5.658], [-8.022, 9.992, -5.685], [-0.005, 6.036, -5.664], [-4.012, 6.052, -5.714], [-6.02, 10.033, -4.257], [-2.007, 6.02, -4.257], [-6.02, 6.02, -4.257], [2.007, 2.007, -4.257], [-2.007, 2.007, -4.257], [-10.033, 8.027, -2.838], [-2.007, 8.027, -2.838], [-6.02, 8.027, -2.838], [2.007, 4.013, -2.838], [-2.007, 4.013, -2.838], [-4.013, 8.027, -1.419], [0.0, 4.013, -1.419], [-4.013, 4.013, -1.419], [-8.027, 8.027, -1.419], [4.013, 4.013, -1.419], [-8.027, 6.02, 0.0], [0.0, 6.02, 0.0], [-4.013, 6.02, 0.0], [-8.027, 10.033, 0.0], [0.0, 2.007, 0.0], [-2.007, 6.02, 1.419], [2.007, 2.007, 1.419], [-2.007, 2.007, 1.419], [-6.02, 6.02, 1.419], [-6.02, 10.033, 1.419], [-2.007, 8.027, 2.838], [2.007, 4.013, 2.838], [-2.007, 4.013, 2.838], [-6.02, 8.027, 2.838], [-10.033, 8.027, 2.838], [0.0, 4.013, 4.257], [-8.027, 8.027, 4.257], [4.013, 4.013, 4.257], [-4.013, 4.013, 4.257], [-4.013, 8.027, 4.257], [-0.059, 6.024, 5.64], [-8.07, 10.041, 5.712], [0.055, 1.99, 5.693], [-4.028, 6.027, 5.728], [-7.963, 6.016, 5.69], [-2.04, 1.959, 6.941], [-6.001, 10.2, 7.034], [-2.009, 5.958, 7.156], [-5.999, 5.944, 7.197], [-10.041, 9.999, 7.261], [-6.129, 8.192, 8.375], [1.761, 4.105, 8.476], [-2.017, 3.841, 8.483], [-10.129, 7.95, 8.772], [-1.83, 7.593, 9.023], [-6.076, 6.032, 9.89], [-0.149, 3.934, 10.087], [-8.079, 7.81, 10.152], [-3.67, 3.021, 10.172], [-3.35, 5.963, 10.246], [-4.471, 8.485, 10.23], [-7.582, 10.655, 10.325], [-0.917, 0.917, 10.326], [-1.556, 7.677, 12.216], [0.764, 5.435, 12.273], [-9.958, 8.103, 12.312], [-2.415, 4.547, 12.315], [-7.712, 5.939, 12.302], [-6.838, 9.03, 12.313], [-0.131, 2.354, 12.333], [-4.663, 6.791, 12.389], [3.017, 3.26, 12.413], [-1.052, 5.903, 13.421], [-4.203, 4.958, 13.462], [-9.522, 6.372, 13.498], [-1.925, 2.758, 13.482], [-3.27, 8.14, 13.497], [-8.612, 9.448, 13.517], [0.307, 0.555, 13.538], [1.185, 3.686, 13.536], [-6.423, 7.252, 13.563], [-3.743, 3.195, 14.645], [-2.826, 6.329, 14.658], [-0.612, 4.128, 14.678], [-5.957, 5.42, 14.694], [1.633, 1.874, 14.695], [-5.059, 8.597, 14.702], [-8.181, 7.691, 14.724], [-7.279, 10.801, 14.721], [-1.502, 1.005, 14.72], [-6.855, 9.004, 16.897], [-7.753, 5.869, 16.89], [2.941, 3.202, 16.899], [-9.993, 8.125, 16.903], [0.693, 5.443, 16.884], [-0.164, 2.344, 16.89], [-5.517, 3.615, 16.872], [-2.417, 4.532, 16.871], [-4.612, 6.765, 16.873], [-8.186, 7.673, 19.07], [-5.063, 8.562, 19.067], [1.621, 1.885, 19.086], [-7.295, 10.798, 19.077], [-0.611, 4.112, 19.082], [-1.5, 0.994, 19.076], [-2.838, 6.332, 19.068], [-3.731, 3.214, 19.076], [-5.956, 5.44, 19.059], [-8.626, 9.46, 20.267], [-9.518, 6.334, 20.26], [1.178, 3.676, 20.276], [0.287, 0.549, 20.272], [-1.056, 5.9, 20.267], [-1.946, 2.778, 20.273], [-3.281, 8.121, 20.253], [-4.179, 5.002, 20.257], [-6.401, 7.222, 20.254], [-6.836, 9.005, 21.45], [-7.732, 5.887, 21.452], [2.97, 3.22, 21.459], [-9.958, 8.117, 21.454], [0.726, 5.458, 21.466], [-0.16, 2.334, 21.468], [-5.517, 3.671, 21.452], [-2.397, 4.568, 21.454], [-4.617, 6.785, 21.447], [-8.139, 7.664, 23.645], [-5.029, 8.552, 23.664], [1.668, 1.878, 23.619], [-7.242, 10.778, 23.627], [-0.641, 4.161, 23.636], [-1.494, 1.011, 23.622], [-2.846, 6.38, 23.667], [-3.749, 3.292, 23.647], [-5.925, 5.467, 23.668]]}, "structure_relaxed_in_r2scan": {"lattice_angstrom": [[4.013, 4.013, 0.0], [-12.04, 8.027, 0.0], [1.005, 0.619, 42.636]], "species": ["Nb", "Nb", "Nb", "Nb", "Nb", "Nb", "Nb", "Nb", "Nb", "C", "C", "C", "C", "C", "C", "C", "C", "C", "Nb", "Nb", "Nb", "Nb", "Nb", "Nb", "Nb", "Nb", "Nb", "Ge", "Ge", "Ge", "Ge", "Ge", "Ge", "Ge", "Ge", "Ge", "Ge", "Ge", "Ge", "Ge", "Ge", "Ge", "Ge", "Ge", "Ge", "Ge", "Ge", "Ge", "Ge", "Ge", "Ge", "Ge", "Ge", "Ge", "Ge", "Ge", "Ge", "Ge", "Ge", "Ge", "Ge", "Ge", "Ge", "Ge", "Ge", "Ge", "Ge", "Ge", "Ge", "Ge", "Ge", "Ge", "Ge", "Ge", "Ge", "Ge", "Ge", "Ge", "Ge", "Ge", "Ge", "Ge", "Ge", "Ge", "Ge", "Ge", "Ge", "Ge", "Ge", "Ge", "Ge", "Ge", "Ge", "Ge", "Ge", "Ge", "Ge", "Ge", "Ge", "Ge", "Ge", "Ge", "Ge", "Ge", "Ge", "Ge", "Ge", "Nb", "Ge", "Ge", "Ge", "Ge", "Ge", "Ge", "Ge", "Nb", "Nb", "Nb", "Nb", "Nb", "Nb", "Nb", "Nb", "Nb", "C", "C", "C", "C", "C", "C", "C", "C", "C", "Nb", "Nb", "Nb", "Nb", "Nb", "Nb", "Nb", "Nb", "Nb", "Al", "Al", "Al", "Al", "Al", "Al", "Al", "Al", "Al", "Nb", "Nb", "Nb", "Nb", "Nb", "Nb", "Nb", "Nb", "Nb", "C", "C", "C", "C", "C", "C", "C", "C", "C", "Nb", "Nb", "Nb", "Nb", "Nb", "Nb", "Nb", "Nb", "Nb", "Al", "Al", "Al", "Al", "Al", "Al", "Al", "Al", "Al"], "cartesian_positions_angstrom": [[-1.189, 1.72, -16.902], [1.953, 2.593, -16.897], [-0.315, 4.87, -16.855], [-10.975, 7.494, -16.879], [-7.846, 8.397, -16.857], [-3.461, 3.936, -16.815], [-4.738, 9.271, -16.822], [-2.526, 7.053, -16.774], [-5.65, 6.161, -16.792], [0.162, 3.047, -15.733], [3.311, 3.94, -15.728], [-2.992, 2.142, -15.649], [-6.558, 9.724, -15.658], [-9.657, 8.871, -15.667], [-2.079, 5.293, -15.593], [-4.313, 7.5, -15.585], [-7.424, 6.612, -15.605], [-5.214, 4.365, -15.545], [-1.637, 3.486, -14.563], [-9.228, 7.08, -14.536], [1.5, 4.342, -14.561], [0.563, 1.286, -14.518], [-8.31, 10.178, -14.464], [-6.082, 8.021, -14.396], [-3.875, 5.719, -14.4], [-0.696, 6.618, -14.299], [-7.003, 4.814, -14.358], [3.206, 4.038, -12.524], [-8.042, 8.092, -12.474], [-0.112, 4.03, -12.46], [-3.089, 4.101, -12.384], [-2.714, 6.974, -12.356], [-4.841, 9.543, -12.318], [-5.972, 6.268, -12.276], [-0.213, 6.184, -11.216], [-0.022, 1.938, -11.195], [-8.16, 10.109, -11.169], [-5.96, 9.97, -10.07], [-2.565, 6.111, -9.932], [-5.241, 6.028, -9.904], [-2.106, 1.998, -9.868], [1.934, 1.94, -9.748], [-5.954, 7.998, -8.587], [-6.026, 4.07, -8.557], [-2.062, 4.056, -8.516], [-9.969, 7.905, -8.502], [1.967, 4.009, -8.441], [-7.96, 7.99, -7.114], [-4.0, 8.111, -7.096], [-4.048, 3.99, -7.083], [-8.008, 11.986, -7.099], [-0.054, 4.029, -7.076], [-0.001, 1.987, -5.692], [-8.019, 6.038, -5.644], [-8.022, 9.998, -5.68], [-0.007, 6.018, -5.652], [-4.014, 6.044, -5.708], [-6.02, 10.033, -4.257], [-2.007, 6.02, -4.257], [-6.02, 6.02, -4.257], [2.007, 2.007, -4.257], [-2.007, 2.007, -4.257], [-10.033, 8.027, -2.838], [-2.007, 8.027, -2.838], [-6.02, 8.027, -2.838], [2.007, 4.013, -2.838], [-2.007, 4.013, -2.838], [-4.013, 8.027, -1.419], [0.0, 4.013, -1.419], [-4.013, 4.013, -1.419], [-8.027, 8.027, -1.419], [4.013, 4.013, -1.419], [-8.027, 6.02, 0.0], [0.0, 6.02, 0.0], [-4.013, 6.02, 0.0], [-8.027, 10.033, 0.0], [0.0, 2.007, 0.0], [-2.007, 6.02, 1.419], [2.007, 2.007, 1.419], [-2.007, 2.007, 1.419], [-6.02, 6.02, 1.419], [-6.02, 10.033, 1.419], [-2.007, 8.027, 2.838], [2.007, 4.013, 2.838], [-2.007, 4.013, 2.838], [-6.02, 8.027, 2.838], [-10.033, 8.027, 2.838], [0.0, 4.013, 4.257], [-8.027, 8.027, 4.257], [4.013, 4.013, 4.257], [-4.013, 4.013, 4.257], [-4.013, 8.027, 4.257], [-0.052, 6.025, 5.632], [-8.056, 10.031, 5.693], [0.044, 1.994, 5.676], [-4.001, 6.034, 5.722], [-7.948, 6.016, 5.675], [-2.04, 1.995, 6.936], [-5.987, 10.18, 7.012], [-1.987, 5.97, 7.181], [-5.982, 5.956, 7.157], [-10.028, 10.011, 7.212], [-6.083, 8.162, 8.308], [1.749, 4.102, 8.41], [-2.028, 3.865, 8.522], [-10.067, 7.976, 8.704], [-1.807, 7.613, 9.062], [-6.11, 6.057, 9.862], [-0.09, 3.837, 10.052], [-8.066, 7.851, 10.168], [-3.677, 2.921, 10.165], [-3.373, 5.972, 10.196], [-4.45, 8.481, 10.205], [-7.509, 10.786, 10.324], [-1.077, 0.92, 10.358], [-1.652, 7.62, 12.102], [0.7, 5.388, 12.238], [-9.979, 8.152, 12.323], [-2.475, 4.513, 12.264], [-7.752, 5.96, 12.278], [-6.875, 9.052, 12.279], [-0.135, 2.344, 12.337], [-4.709, 6.788, 12.331], [2.953, 3.224, 12.402], [-1.112, 5.899, 13.373], [-4.226, 4.945, 13.404], [-9.557, 6.385, 13.464], [-1.972, 2.725, 13.434], [-3.316, 8.135, 13.449], [-8.619, 9.462, 13.532], [0.273, 0.543, 13.528], [1.156, 3.681, 13.539], [-6.447, 7.264, 13.501], [-3.791, 3.192, 14.595], [-2.858, 6.333, 14.619], [-0.666, 4.134, 14.648], [-5.983, 5.406, 14.634], [1.606, 1.878, 14.718], [-5.086, 8.588, 14.673], [-8.196, 7.7, 14.703], [-7.292, 10.805, 14.708], [-1.54, 1.003, 14.706], [-6.884, 8.993, 16.865], [-7.774, 5.858, 16.85], [2.911, 3.192, 16.874], [-10.007, 8.104, 16.88], [0.638, 5.434, 16.847], [-0.215, 2.335, 16.862], [-5.562, 3.614, 16.826], [-2.464, 4.523, 16.827], [-4.671, 6.759, 16.827], [-8.189, 7.678, 19.026], [-5.07, 8.566, 19.018], [1.603, 1.894, 19.033], [-7.309, 10.805, 19.034], [-0.638, 4.125, 19.029], [-1.525, 1.007, 19.02], [-2.856, 6.345, 19.012], [-3.754, 3.228, 19.02], [-5.964, 5.446, 19.01], [-8.648, 9.461, 20.233], [-9.535, 6.333, 20.228], [1.15, 3.675, 20.234], [0.26, 0.55, 20.234], [-1.085, 5.898, 20.231], [-1.978, 2.778, 20.235], [-3.302, 8.116, 20.222], [-4.201, 5.002, 20.226], [-6.416, 7.223, 20.227], [-6.862, 9.002, 21.436], [-7.754, 5.874, 21.434], [2.935, 3.219, 21.436], [-9.986, 8.117, 21.429], [0.69, 5.452, 21.44], [-0.198, 2.329, 21.444], [-5.547, 3.657, 21.438], [-2.435, 4.56, 21.439], [-4.646, 6.771, 21.441], [-8.156, 7.672, 23.6], [-5.035, 8.571, 23.625], [1.639, 1.896, 23.586], [-7.258, 10.817, 23.588], [-0.642, 4.166, 23.609], [-1.526, 1.035, 23.592], [-2.837, 6.39, 23.642], [-3.755, 3.276, 23.621], [-5.933, 5.452, 23.638]]}}, {"contact_face": "(0001)", "contact_strains_percent": [1.6, -5.1], "area_angstrom2": 96.6, "formula": "C36Al24Ge86Nb76", "electron_barrier_eV": 0.51, "hole_barrier_eV": 0.14, "interface_energy_J_per_m2": 0.93, "depth_of_the_deepest_atom_whose_bonding_differs_from_the_bulks_angstrom": 7.1, "k_mesh": [4, 4, 1], "largest_force_eV_per_angstrom": 0.262, "relaxation_settled": true, "thickest_mixed_layer_angstrom": 0.6, "contact_atoms": 136, "contact_atoms_over_3.6_angstrom_from_the_semiconductors": 93, "structure_from_the_learned_potential": {"lattice_angstrom": [[4.013, 8.027, 0.0], [-8.027, 8.027, 0.0], [-1.27, -0.158, 39.148]], "species": ["Nb", "Nb", "Nb", "Nb", "Nb", "Nb", "Nb", "Nb", "Nb", "Nb", "Nb", "Nb", "C", "C", "C", "C", "C", "C", "C", "C", "C", "C", "C", "C", "Nb", "Nb", "Nb", "Nb", "Nb", "Nb", "Nb", "Nb", "Nb", "Nb", "Nb", "Nb", "Ge", "Ge", "Ge", "Ge", "Ge", "Ge", "Ge", "Ge", "Ge", "Nb", "Nb", "Ge", "Ge", "Ge", "Ge", "Ge", "Ge", "Ge", "Ge", "Ge", "Ge", "Ge", "Ge", "Ge", "Ge", "Ge", "Ge", "Ge", "Ge", "Ge", "Ge", "Ge", "Ge", "Ge", "Ge", "Ge", "Ge", "Ge", "Ge", "Ge", "Ge", "Ge", "Ge", "Ge", "Ge", "Ge", "Ge", "Ge", "Ge", "Ge", "Ge", "Ge", "Ge", "Ge", "Ge", "Ge", "Ge", "Ge", "Ge", "Ge", "Ge", "Ge", "Ge", "Ge", "Ge", "Ge", "Ge", "Ge", "Ge", "Ge", "Ge", "Ge", "Ge", "Ge", "Ge", "Ge", "Ge", "Ge", "Nb", "Ge", "Nb", "Ge", "Ge", "Ge", "Ge", "Ge", "Ge", "Ge", "Ge", "Ge", "Nb", "Nb", "Nb", "Nb", "Nb", "Nb", "Nb", "Nb", "Nb", "Nb", "Nb", "Nb", "C", "C", "C", "C", "C", "C", "C", "C", "C", "C", "C", "C", "Nb", "Nb", "Nb", "Nb", "Nb", "Nb", "Nb", "Nb", "Nb", "Nb", "Nb", "Nb", "Al", "Al", "Al", "Al", "Al", "Al", "Al", "Al", "Al", "Al", "Al", "Al", "Nb", "Nb", "Nb", "Nb", "Nb", "Nb", "Nb", "Nb", "Nb", "Nb", "Nb", "Nb", "C", "C", "C", "C", "C", "C", "C", "C", "C", "C", "C", "C", "Nb", "Nb", "Nb", "Nb", "Nb", "Nb", "Nb", "Nb", "Nb", "Nb", "Nb", "Nb", "Al", "Al", "Al", "Al", "Al", "Al", "Al", "Al", "Al", "Al", "Al", "Al"], "cartesian_positions_angstrom": [[1.556, 9.84, -13.507], [0.234, 7.15, -13.488], [0.574, 1.814, -13.484], [-2.787, 7.157, -13.488], [-1.446, 9.839, -13.484], [1.904, 4.49, -13.464], [-1.11, 4.487, -13.478], [-3.125, 12.513, -13.477], [-4.122, 4.475, -13.477], [-4.465, 9.824, -13.471], [3.24, 7.148, -13.469], [-5.786, 7.166, -13.456], [-0.905, 0.906, -12.249], [0.099, 8.967, -12.224], [-1.22, 6.256, -12.212], [0.436, 3.613, -12.193], [-4.591, 11.635, -12.19], [-2.928, 8.906, -12.21], [-2.598, 3.556, -12.194], [1.772, 6.239, -12.175], [-4.245, 6.294, -12.184], [-1.546, 11.567, -12.185], [-3.26, 14.303, -12.179], [-5.908, 8.912, -12.16], [-1.039, 2.678, -11.018], [1.626, 8.05, -10.979], [-1.353, 8.053, -10.996], [-3.043, 10.688, -11.003], [-6.05, 10.732, -10.947], [-1.699, 13.363, -11.008], [-2.696, 5.362, -10.971], [-4.722, 13.41, -10.857], [-7.388, 8.057, -10.925], [0.283, 5.388, -10.877], [-0.02, 10.706, -10.832], [-4.36, 8.018, -10.792], [-1.493, 1.283, -8.778], [-1.717, 3.975, -8.785], [-6.371, 6.722, -8.86], [-2.327, 9.371, -8.803], [1.998, 6.546, -8.818], [-5.945, 9.312, -8.743], [-2.418, 11.993, -8.753], [-1.862, 6.627, -8.732], [-6.038, 12.02, -8.571], [-4.146, 5.432, -8.332], [0.045, 8.287, -8.238], [-0.025, 10.92, -7.881], [-4.107, 8.134, -7.471], [-7.78, 8.246, -7.178], [0.039, 4.074, -7.062], [-4.124, 12.034, -7.004], [1.823, 7.778, -6.444], [0.036, 2.11, -5.604], [-0.107, 6.152, -5.83], [-0.018, 9.704, -5.718], [-4.031, 5.856, -5.758], [-4.022, 9.956, -5.677], [-3.974, 14.08, -5.675], [-6.02, 6.02, -4.257], [-6.02, 10.033, -4.257], [2.007, 6.02, -4.257], [-2.007, 2.007, -4.257], [-2.007, 6.02, -4.257], [-2.007, 10.033, -4.257], [-6.02, 8.027, -2.838], [-6.02, 12.04, -2.838], [2.007, 8.027, -2.838], [-2.007, 4.013, -2.838], [-2.007, 8.027, -2.838], [-2.007, 12.04, -2.838], [-4.013, 4.013, -1.419], [-4.013, 8.027, -1.419], [-4.013, 12.04, -1.419], [-8.027, 8.027, -1.419], [0.0, 4.013, -1.419], [0.0, 8.027, -1.419], [-4.013, 6.02, 0.0], [-4.013, 10.033, 0.0], [-4.013, 14.047, 0.0], [0.0, 2.007, 0.0], [0.0, 6.02, 0.0], [0.0, 10.033, 0.0], [-2.007, 2.007, 1.419], [-2.007, 6.02, 1.419], [-2.007, 10.033, 1.419], [-6.02, 6.02, 1.419], [-6.02, 10.033, 1.419], [2.007, 6.02, 1.419], [-2.007, 4.013, 2.838], [-2.007, 8.027, 2.838], [-2.007, 12.04, 2.838], [-6.02, 8.027, 2.838], [-6.02, 12.04, 2.838], [2.007, 8.027, 2.838], [-8.027, 8.027, 4.257], [0.0, 4.013, 4.257], [0.0, 8.027, 4.257], [-4.013, 4.013, 4.257], [-4.013, 8.027, 4.257], [-4.013, 12.04, 4.257], [0.142, 2.004, 5.7], [0.003, 6.01, 5.724], [-0.026, 10.008, 5.596], [-4.1, 6.034, 5.686], [-4.126, 10.055, 5.694], [-4.065, 14.018, 5.834], [-2.077, 6.671, 6.977], [-2.022, 10.501, 6.91], [-1.958, 13.132, 7.057], [1.788, 5.972, 7.451], [-1.991, 1.974, 6.883], [-2.365, 4.174, 8.008], [-6.018, 9.859, 7.447], [-1.732, 8.792, 8.922], [2.026, 9.113, 9.234], [-3.991, 13.772, 8.82], [-0.448, 3.515, 9.384], [2.104, 3.766, 9.086], [-4.322, 8.702, 9.247], [-2.409, 6.277, 9.486], [-7.467, 8.426, 9.218], [-2.95, 11.351, 9.35], [-0.235, 11.187, 9.343], [0.438, 7.186, 9.3], [-5.435, 6.23, 9.326], [-0.672, 1.682, 11.458], [0.664, 4.352, 11.525], [2.006, 7.029, 11.477], [-5.738, 9.637, 11.442], [-2.369, 4.34, 11.4], [-4.42, 12.343, 11.444], [-2.749, 9.69, 11.482], [-3.054, 14.996, 11.497], [0.307, 9.67, 11.449], [-1.39, 12.361, 11.492], [-4.048, 6.994, 11.493], [-1.014, 7.045, 11.568], [1.858, 8.782, 12.735], [-0.83, 3.461, 12.752], [2.173, 3.405, 12.758], [0.543, 6.132, 12.772], [0.847, 0.745, 12.767], [3.528, 6.086, 12.768], [-1.177, 8.805, 12.773], [-4.202, 8.783, 12.765], [-2.851, 11.462, 12.774], [0.175, 11.453, 12.726], [-2.495, 6.085, 12.773], [-5.516, 6.098, 12.782], [0.706, 2.524, 14.027], [3.386, 7.882, 14.031], [2.059, 5.204, 14.041], [-2.298, 2.534, 14.003], [-0.95, 5.213, 14.032], [-4.318, 10.556, 14.027], [0.391, 7.899, 14.05], [-5.649, 7.874, 14.036], [-1.292, 10.556, 14.028], [-2.97, 13.222, 14.043], [-2.641, 7.883, 14.035], [-3.963, 5.191, 14.025], [-2.424, 4.299, 16.298], [-0.764, 1.632, 16.301], [-3.102, 15.006, 16.307], [-1.421, 12.327, 16.305], [0.25, 9.67, 16.304], [1.924, 6.978, 16.306], [-4.434, 12.323, 16.308], [-2.764, 9.655, 16.3], [-1.092, 6.986, 16.303], [0.582, 4.3, 16.304], [-5.777, 9.654, 16.302], [-4.099, 6.973, 16.303], [-2.298, 2.526, 18.58], [3.386, 7.877, 18.578], [-2.967, 13.226, 18.577], [-1.295, 10.551, 18.578], [0.378, 7.878, 18.575], [2.049, 5.2, 18.577], [-4.306, 10.55, 18.577], [-2.633, 7.876, 18.577], [-0.961, 5.201, 18.575], [0.71, 2.524, 18.578], [-5.643, 7.876, 18.576], [-3.97, 5.2, 18.577], [0.169, 11.45, 19.847], [1.842, 8.776, 19.846], [3.514, 6.099, 19.844], [-2.841, 11.45, 19.845], [-1.168, 8.775, 19.846], [0.504, 6.1, 19.843], [2.176, 3.423, 19.844], [-4.179, 8.774, 19.845], [-2.506, 6.1, 19.844], [-0.833, 3.424, 19.846], [0.838, 0.748, 19.845], [-5.516, 6.099, 19.844], [-2.376, 4.325, 21.109], [-0.703, 1.648, 21.11], [-3.045, 15.026, 21.107], [-1.374, 12.352, 21.108], [0.3, 9.675, 21.111], [1.973, 7.0, 21.108], [-4.383, 12.351, 21.11], [-2.712, 9.675, 21.108], [-1.038, 6.999, 21.107], [0.634, 4.325, 21.107], [-5.721, 9.675, 21.109], [-4.049, 6.999, 21.109], [-2.243, 2.553, 23.381], [3.442, 7.897, 23.389], [-2.918, 13.258, 23.385], [-1.253, 10.583, 23.377], [0.433, 7.892, 23.378], [2.098, 5.227, 23.384], [-4.262, 10.577, 23.385], [-2.58, 7.897, 23.38], [-0.908, 5.224, 23.383], [0.766, 2.555, 23.385], [-5.597, 7.901, 23.385], [-3.922, 5.223, 23.38]]}, "structure_relaxed_in_r2scan": {"lattice_angstrom": [[4.013, 8.027, 0.0], [-8.027, 8.027, 0.0], [-1.181, -0.165, 39.157]], "species": ["Nb", "Nb", "Nb", "Nb", "Nb", "Nb", "Nb", "Nb", "Nb", "Nb", "Nb", "Nb", "C", "C", "C", "C", "C", "C", "C", "C", "C", "C", "C", "C", "Nb", "Nb", "Nb", "Nb", "Nb", "Nb", "Nb", "Nb", "Nb", "Nb", "Nb", "Nb", "Ge", "Ge", "Ge", "Ge", "Ge", "Ge", "Ge", "Ge", "Ge", "Nb", "Nb", "Ge", "Ge", "Ge", "Ge", "Ge", "Ge", "Ge", "Ge", "Ge", "Ge", "Ge", "Ge", "Ge", "Ge", "Ge", "Ge", "Ge", "Ge", "Ge", "Ge", "Ge", "Ge", "Ge", "Ge", "Ge", "Ge", "Ge", "Ge", "Ge", "Ge", "Ge", "Ge", "Ge", "Ge", "Ge", "Ge", "Ge", "Ge", "Ge", "Ge", "Ge", "Ge", "Ge", "Ge", "Ge", "Ge", "Ge", "Ge", "Ge", "Ge", "Ge", "Ge", "Ge", "Ge", "Ge", "Ge", "Ge", "Ge", "Ge", "Ge", "Ge", "Ge", "Ge", "Ge", "Ge", "Ge", "Ge", "Nb", "Ge", "Nb", "Ge", "Ge", "Ge", "Ge", "Ge", "Ge", "Ge", "Ge", "Ge", "Nb", "Nb", "Nb", "Nb", "Nb", "Nb", "Nb", "Nb", "Nb", "Nb", "Nb", "Nb", "C", "C", "C", "C", "C", "C", "C", "C", "C", "C", "C", "C", "Nb", "Nb", "Nb", "Nb", "Nb", "Nb", "Nb", "Nb", "Nb", "Nb", "Nb", "Nb", "Al", "Al", "Al", "Al", "Al", "Al", "Al", "Al", "Al", "Al", "Al", "Al", "Nb", "Nb", "Nb", "Nb", "Nb", "Nb", "Nb", "Nb", "Nb", "Nb", "Nb", "Nb", "C", "C", "C", "C", "C", "C", "C", "C", "C", "C", "C", "C", "Nb", "Nb", "Nb", "Nb", "Nb", "Nb", "Nb", "Nb", "Nb", "Nb", "Nb", "Nb", "Al", "Al", "Al", "Al", "Al", "Al", "Al", "Al", "Al", "Al", "Al", "Al"], "cartesian_positions_angstrom": [[1.506, 9.852, -13.539], [0.166, 7.171, -13.542], [0.517, 1.825, -13.515], [-2.862, 7.174, -13.546], [-1.518, 9.856, -13.534], [1.84, 4.5, -13.503], [-1.174, 4.492, -13.532], [-3.19, 12.526, -13.513], [-4.188, 4.491, -13.523], [-4.542, 9.836, -13.525], [3.182, 7.161, -13.518], [-5.847, 7.181, -13.492], [-0.965, 0.906, -12.286], [0.028, 8.968, -12.292], [-1.303, 6.274, -12.3], [0.375, 3.617, -12.23], [-4.657, 11.633, -12.243], [-3.009, 8.922, -12.275], [-2.654, 3.565, -12.249], [1.705, 6.262, -12.243], [-4.312, 6.28, -12.244], [-1.614, 11.594, -12.243], [-3.325, 14.3, -12.233], [-5.973, 8.922, -12.194], [-1.096, 2.675, -11.069], [1.554, 8.064, -11.03], [-1.435, 8.068, -11.074], [-3.097, 10.687, -11.074], [-6.102, 10.738, -10.989], [-1.766, 13.382, -11.024], [-2.771, 5.36, -11.046], [-4.817, 13.415, -10.907], [-7.439, 8.034, -10.957], [0.183, 5.418, -10.945], [-0.084, 10.689, -10.889], [-4.448, 8.008, -10.807], [-1.58, 1.24, -8.81], [-1.654, 3.959, -8.805], [-6.426, 6.706, -8.841], [-2.413, 9.309, -8.879], [1.868, 6.508, -8.888], [-6.051, 9.277, -8.762], [-2.37, 11.906, -8.772], [-1.811, 6.513, -8.844], [-5.924, 12.012, -8.58], [-4.168, 5.447, -8.375], [-0.026, 8.3, -8.342], [0.031, 10.953, -7.888], [-4.14, 8.142, -7.486], [-7.99, 8.136, -7.124], [0.118, 4.05, -7.076], [-4.048, 11.994, -6.99], [1.517, 7.891, -6.359], [0.038, 2.069, -5.628], [-0.061, 6.057, -5.734], [-0.027, 9.836, -5.704], [-4.036, 5.866, -5.78], [-4.02, 9.932, -5.667], [-3.98, 14.044, -5.665], [-6.02, 6.02, -4.257], [-6.02, 10.033, -4.257], [2.007, 6.02, -4.257], [-2.007, 2.007, -4.257], [-2.007, 6.02, -4.257], [-2.007, 10.033, -4.257], [-6.02, 8.027, -2.838], [-6.02, 12.04, -2.838], [2.007, 8.027, -2.838], [-2.007, 4.013, -2.838], [-2.007, 8.027, -2.838], [-2.007, 12.04, -2.838], [-4.013, 4.013, -1.419], [-4.013, 8.027, -1.419], [-4.013, 12.04, -1.419], [-8.027, 8.027, -1.419], [0.0, 4.013, -1.419], [0.0, 8.027, -1.419], [-4.013, 6.02, 0.0], [-4.013, 10.033, 0.0], [-4.013, 14.047, 0.0], [0.0, 2.007, 0.0], [0.0, 6.02, 0.0], [0.0, 10.033, 0.0], [-2.007, 2.007, 1.419], [-2.007, 6.02, 1.419], [-2.007, 10.033, 1.419], [-6.02, 6.02, 1.419], [-6.02, 10.033, 1.419], [2.007, 6.02, 1.419], [-2.007, 4.013, 2.838], [-2.007, 8.027, 2.838], [-2.007, 12.04, 2.838], [-6.02, 8.027, 2.838], [-6.02, 12.04, 2.838], [2.007, 8.027, 2.838], [-8.027, 8.027, 4.257], [0.0, 4.013, 4.257], [0.0, 8.027, 4.257], [-4.013, 4.013, 4.257], [-4.013, 8.027, 4.257], [-4.013, 12.04, 4.257], [0.133, 2.013, 5.71], [-0.001, 6.003, 5.7], [-0.046, 10.006, 5.61], [-4.063, 6.043, 5.676], [-4.163, 10.056, 5.699], [-4.054, 14.013, 5.807], [-2.035, 6.757, 6.95], [-2.069, 10.551, 6.867], [-1.956, 13.158, 7.01], [1.821, 5.93, 7.384], [-2.005, 2.032, 6.9], [-2.367, 4.228, 8.047], [-6.055, 9.848, 7.499], [-1.639, 8.843, 8.85], [2.083, 9.145, 9.227], [-4.043, 13.772, 8.802], [-0.445, 3.61, 9.396], [2.125, 3.759, 9.146], [-4.217, 8.773, 9.281], [-2.452, 6.371, 9.433], [-7.453, 8.352, 9.239], [-2.958, 11.371, 9.377], [-0.203, 11.184, 9.37], [0.475, 7.219, 9.256], [-5.435, 6.037, 9.374], [-0.636, 1.672, 11.482], [0.708, 4.324, 11.554], [2.033, 7.026, 11.46], [-5.698, 9.643, 11.457], [-2.353, 4.33, 11.408], [-4.396, 12.359, 11.482], [-2.694, 9.685, 11.526], [-3.025, 14.998, 11.528], [0.334, 9.683, 11.498], [-1.347, 12.342, 11.534], [-4.035, 6.979, 11.505], [-0.99, 7.018, 11.542], [1.891, 8.773, 12.749], [-0.804, 3.435, 12.757], [2.22, 3.384, 12.779], [0.563, 6.112, 12.762], [0.881, 0.736, 12.774], [3.552, 6.08, 12.77], [-1.127, 8.772, 12.768], [-4.158, 8.762, 12.767], [-2.816, 11.443, 12.798], [0.216, 11.434, 12.775], [-2.461, 6.065, 12.765], [-5.476, 6.08, 12.797], [0.746, 2.503, 14.043], [3.429, 7.854, 14.03], [2.096, 5.182, 14.046], [-2.252, 2.51, 14.029], [-0.921, 5.184, 14.032], [-4.278, 10.525, 14.045], [0.43, 7.86, 14.033], [-5.606, 7.859, 14.045], [-1.257, 10.521, 14.054], [-2.924, 13.194, 14.057], [-2.603, 7.856, 14.036], [-3.918, 5.174, 14.041], [-2.435, 4.268, 16.3], [-0.779, 1.589, 16.3], [-3.12, 14.972, 16.306], [-1.433, 12.289, 16.307], [0.238, 9.624, 16.3], [1.904, 6.941, 16.301], [-4.454, 12.282, 16.308], [-2.784, 9.612, 16.304], [-1.113, 6.943, 16.297], [0.56, 4.263, 16.298], [-5.8, 9.618, 16.305], [-4.117, 6.942, 16.303], [-2.262, 2.503, 18.571], [3.421, 7.854, 18.567], [-2.931, 13.204, 18.565], [-1.258, 10.527, 18.57], [0.413, 7.854, 18.562], [2.086, 5.178, 18.564], [-4.27, 10.527, 18.568], [-2.596, 7.853, 18.568], [-0.924, 5.18, 18.566], [0.746, 2.504, 18.566], [-5.607, 7.855, 18.567], [-3.933, 5.179, 18.568], [0.197, 11.446, 19.836], [1.868, 8.77, 19.836], [3.542, 6.093, 19.832], [-2.813, 11.445, 19.834], [-1.141, 8.77, 19.837], [0.533, 6.096, 19.833], [2.204, 3.42, 19.832], [-4.152, 8.77, 19.837], [-2.478, 6.095, 19.837], [-0.806, 3.42, 19.835], [0.865, 0.744, 19.833], [-5.487, 6.094, 19.833], [-2.358, 4.335, 21.102], [-0.688, 1.659, 21.102], [-3.03, 15.038, 21.099], [-1.358, 12.363, 21.101], [0.316, 9.687, 21.106], [1.991, 7.01, 21.101], [-4.368, 12.363, 21.102], [-2.695, 9.687, 21.106], [-1.02, 7.012, 21.102], [0.652, 4.336, 21.1], [-5.707, 9.687, 21.101], [-4.034, 7.012, 21.104], [-2.167, 2.57, 23.366], [3.522, 7.92, 23.376], [-2.843, 13.286, 23.372], [-1.18, 10.606, 23.364], [0.514, 7.915, 23.361], [2.173, 5.246, 23.37], [-4.199, 10.6, 23.368], [-2.507, 7.921, 23.363], [-0.828, 5.245, 23.364], [0.831, 2.582, 23.367], [-5.531, 7.927, 23.363], [-3.847, 5.245, 23.361]]}}], "notes_on_the_results": {"notes": ["the search could add or remove atoms at the chemical potentials given, as if from a reservoir, and the interface energy includes what that gained; had the two crystals been their only source, with pure elements left over, the same cells would give 1.73 J/m², or less if those elements reacted in turn"]}, "run_times": ["structure search with the learned potential PET-MAD, 2 runs (187 to 222 atoms): 935 to 1,687 s each on 16 vCPUs (AMD EPYC).", "r²SCAN relaxation in our DFT code (187 atoms): 529 s on 16 vCPUs (AMD EPYC).", "r²SCAN single point in our DFT code (187 atoms): 247 s on 60 vCPUs (AMD EPYC).", "r²SCAN relaxation in our DFT code (222 atoms): 443 s on 60 vCPUs (Intel Xeon).", "r²SCAN single point in our DFT code (222 atoms): 250 s on 60 vCPUs (Intel Xeon)."]}